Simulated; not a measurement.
{"formula": "Li3Ni2F7", "space_group": "Cmc2_1", "property": "Bader charges", "method": {"name": "r²SCAN+U (U = 2.4 eV on Ni), with Bader's analysis of the density", "program": "our DFT code", "known_error": "In our tests on over 100 crystals, our DFT code's and VASP's mean charges of an element differed by 0.01 e in the median, and by about 0.3 e at most, in perchlorates, where our DFT code's match a calculation with all the electrons."}, "notes": ["A Bader charge is not an oxidation state: in a salt it's usually smaller, and in an alloy it also counts how the atoms share the space.", "Our own script averages the atoms' charges, and gives any maximum of the density on a bond between two like atoms of a non-metal or metalloid to those atoms.", "The remaining notes are on the crystal's structure and ground state.", "In our tests on five chlorides and bromides, the gap in r²SCAN with a U was up to 1.5 eV too narrow. We have tested no fluoride, whose gap may be several eV too narrow.", "r²SCAN+U can choose the wrong magnetic order, or give one to a crystal that really has none."], "structure": {"cell": {"a": 17.853, "b": 5.11, "c": 5.198}, "sites": [["Li", "4a", 0, 0.2427, 0], ["Li", "8b", 0.2031, 0.2775, 0.0867], ["Ni", "8b", 0.1048, 0.2481, 0.5342], ["F", "4a", 0, 0.1143, 0.622], ["F", "8b", 0.075, 0.4139, 0.2023], ["F", "8b", 0.1373, 0.0832, 0.8609], ["F", "8b", 0.2081, 0.3764, 0.4556]], "relaxed_in": "r²SCAN+U (U = 2.4 eV on Ni)", "starting_structure": "a calculated one from the Alexandria database"}, "values": {"mean_charges_e": {"Li": 0.92, "Ni": 1.48, "F": -0.82}, "mean_basin_volumes_Å3": {"Li": 3.1, "Ni": 8.6, "F": 13.1}}, "ground_state": {"method": "r²SCAN+U", "program": "our DFT code", "energy_above_hull_meV_per_atom": 25, "magnetic_order": "antiferromagnetic"}, "run_times": {"this_property": ["Our DFT code, r²SCAN+U single point with Bader charges (24 atoms, 200 k-points, spin-polarised): 74 s on 16 vCPUs (AMD EPYC)."]}}